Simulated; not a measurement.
{"series": "Knocking atoms off a rearranged form of amorphous SiO₂ with free OH, then modified (added HF: 2 in the cell, or 1.4 per nm²), along the normal", "what_changes": "the kicked atoms", "about": "These values are gathered from the members' own records, and the series may have further members that aren't given here. A pair of members is compared in the methods that have both. The methods disagree on it if two put it in opposite orders, each by more than any stated margin, and it's otherwise too close to tell if one is within that margin. Signs are counted likewise. A percentage is null where the mean size is within the margin. Agreement between methods doesn't show that they're right.", "quantities": [{"quantity": "the least kick that takes it off, in eV", "methods_and_checks": ["Molecular dynamics in r²SCAN in VASP, on few k-points, with each threshold found to within 3%. Where surfaces are compared, each has one site, chosen for its few bonds to the host, and beside a foreign atom if any is. It needn't be the easiest site. A group's atoms all get the same velocity, and the threshold for a recoil of just one of them could be quite different. A sample was searched again in other functionals. Three thresholds in r²SCAN were checked against electron-beam damage. A threshold's largest part is the energy to free an atom, which was checked by 24 elements' cohesive energies, without zero-point or spin–orbit terms. In r²SCAN those are a mean of 0.36 eV (6%) off, and the differences between elements 0.51 eV (25%), of which 94% have the right sign. The three thresholds meet the marks that were set beforehand, and those differences miss theirs, of 20%. Neither check has a surface of this sort, so it's unchecked."], "members": [{"member": "Si from atom 92, with 4 bonds to F and O", "note": "SiF leaves. It probably has to squeeze past another atom. Its own record lists doubts.", "r²SCAN": 26.7}, {"member": "SiF from atom 66, with 3 bonds to O", "note": "After a weaker kick it comes back while moving fast sideways, and might then bounce off.", "r²SCAN": 24.2}]}, {"quantity": "the frozen removal energy, in eV", "methods_and_checks": ["In VASP, on few k-points. The energy to take the kicked atoms far away with every atom frozen, theirs and the slab's, as single points on the r²SCAN structure. The slab and the free atoms are each neutral, and each the lowest that a few starting spins led to. The other methods start from r²SCAN's electronic states, and only rVV10 has long-range dispersion. Nothing relaxes, so it's more than a desorption energy. It can't be measured."], "members": [{"member": "Si from atom 92, with 4 bonds to F and O", "note": "Its own record lists doubts.", "r²SCAN": 22.09, "r²SCAN+rVV10": 22.2, "PBEsol": 22.14, "RPBE": 20.35, "HSE06": 22.02}, {"member": "SiF from atom 66, with 3 bonds to O", "r²SCAN": 15.98, "r²SCAN+rVV10": 16.12, "PBEsol": 16.01, "RPBE": 14.55, "HSE06": 15.83}], "agreement": {"margin": 0.1, "all methods": {"on_each_member's_sign": {"agree": 2, "disagree": 0}, "on_each_pair's_order": {"agree": 1, "disagree": 0}}, "r²SCAN+rVV10 against r²SCAN": {"on_each_member's_sign": {"agree": 2, "disagree": 0}, "on_each_pair's_order": {"agree": 1, "disagree": 0}, "mean_difference": 0.125, "mean_absolute_difference_as_percent_of_the_mean_size": 0.7, "mean_absolute_difference_in_changes_between_members_as_percent_of_their_mean_size": 0.5}, "PBEsol against r²SCAN": {"on_each_member's_sign": {"agree": 2, "disagree": 0}, "on_each_pair's_order": {"agree": 1, "disagree": 0}, "mean_difference": 0.04, "mean_absolute_difference_as_percent_of_the_mean_size": 0.2, "mean_absolute_difference_in_changes_between_members_as_percent_of_their_mean_size": 0.3}, "RPBE against r²SCAN": {"on_each_member's_sign": {"agree": 2, "disagree": 0}, "on_each_pair's_order": {"agree": 1, "disagree": 0}, "mean_difference": -1.58, "mean_absolute_difference_as_percent_of_the_mean_size": 8.3, "mean_absolute_difference_in_changes_between_members_as_percent_of_their_mean_size": 5.1}, "HSE06 against r²SCAN": {"on_each_member's_sign": {"agree": 2, "disagree": 0}, "on_each_pair's_order": {"agree": 1, "disagree": 0}, "mean_difference": -0.11, "mean_absolute_difference_as_percent_of_the_mean_size": 0.6, "mean_absolute_difference_in_changes_between_members_as_percent_of_their_mean_size": 1.3}}}]}